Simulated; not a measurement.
{"formula": "K2HfSeS2", "space_group": "Cmcm", "property": "relaxed structure and formation energy", "method": {"name": "r²SCAN+rVV10", "program": "dft"}, "notes": ["The values with spin–orbit coupling rest on a further run, with no atom moved. All the others leave it out.", "The hull is built from a list of measured and predicted phases of these elements, in the same method. Most of those were relaxed by a learned potential and then loosely by DFT, which in a few left the potential's cell as it was.", "In our tests the cohesive energies of 22 transition metals missed by 0.4 eV per atom on average, and a compound carries its elements' errors in proportion.", "The formation energy is relative to bcc K, hcp Hf, trigonal Se and orthorhombic S₈.", "The gap in r²SCAN+rVV10 is typically 20 to 30% too narrow, by our tests."], "structure": {"cell": {"a": 11.757, "b": 8.693, "c": 6.75}, "sites": [["K", "8g", 0.1633, 0.1729, 0.25], ["Hf", "4c", 0, 0.5825, 0.25], ["Se", "4c", 0, 0.8645, 0.25], ["S", "8e", 0.3552, 0, 0]], "relaxed_in": "r²SCAN+rVV10", "before_relaxation": {"source": "a calculated one from the Open Quantum Materials Database", "space_group": "C2/c", "cell": {"a": 12.141, "b": 8.695, "c": 6.834, "beta": 94.79}, "sites": [["K", "8f", 0.1638, 0.1657, 0.2127], ["Hf", "4e", 0, 0.5801, 0.25], ["Se", "4e", 0, 0.864, 0.25], ["S", "8f", 0.1407, 0.4828, 0.5058]]}}, "values": {"formation_energy_eV_per_atom": -1.679, "energy_above_hull_meV_per_atom": 1, "cohesive_energy_eV_per_atom": 4.58, "band_gap_eV": 1.85, "gap_is_direct": true, "least_direct_gap_eV": 1.85, "density_g_per_cm3": 3.85, "volume_Å3_per_atom": 28.75, "magnetic_order": "none", "formation_energy_with_spin_orbit_eV_per_atom": -1.678, "band_gap_with_spin_orbit_eV": 1.85, "least_direct_gap_with_spin_orbit_eV": 1.85, "dimensions_of_bonding": 3, "is_polar": false, "nearest_neighbours_Å": {"Hf–Se": 2.45, "Hf–S": 2.5, "K–S": 3.19}, "neighbours": {"K": "4 S (2 at 3.19 and 2 at 3.31 Å), 3 Se (1 at 3.30 and 2 at 3.90 Å) and 1 K at 3.84 Å [1 more Se at 4.30 Å]", "Hf": "1 Se at 2.45 Å and 4 S at 2.50 Å [HfSeS₄ square pyramid]", "Se": "1 Hf at 2.45 Å and 6 K (2 at 3.30 and 4 at 3.90 Å)", "S": "2 Hf at 2.50 Å (94° apart) and 4 K (2 at 3.19 and 2 at 3.31 Å)"}, "shortest_distances_of_other_pairs_Å": {"Hf–Hf": 3.67}, "lowest_mixture_of_other_formulas": [{"formula": "K2HfS3", "space_group": "P6_3/mcm", "share_of_atoms": 0.667, "formation_energy_eV_per_atom": -1.735, "structure_is_by_analogy": true}, {"formula": "K2HfSe3", "space_group": "C2/m", "share_of_atoms": 0.333, "formation_energy_eV_per_atom": -1.57, "structure_is_from": "OQMD"}], "energy_above_that_mixture_meV_per_atom": 1}, "notes_on_the_results": {"notes": ["DFT reaches this structure both by itself and after a learned potential has taken the relaxation's first steps. No distortion of lower symmetry was looked for, except any that an order of spins or orbitals brings, so the crystal may be unstable against one.", "The crystal's relaxation began in space group C2/c with 12 atoms in the primitive cell, and ended within 0.03 Å of the higher symmetry of space group Cmcm.", "Through its 1 Se and 4 S, Hf shares edges with 2 Hf. That count leaves out K.", "Another structure of this formula, one from OQMD in space group C2/c, lies 1 meV per atom above the crystal, which counts as a tie, and has nearly the same volume.", "No moments survive from a start with parallel spins.", "The band gap is direct, at the zone-boundary point k = (1, 0, 0). Here k is in the reciprocal axes of the conventional cell."], "on_the_method": {"known_error": "On compounds with a large volume per atom in our tests, it missed measured formation enthalpies by 0.06 eV per atom and volumes by 1.7% on average. Its competing phases and elements may have used any of our builds. Put on one zero, their energies agreed within 0.13 meV per atom in nine of ten, but about one magnetic run in fifty ended in another state."}}, "run_times": {"relaxation_and_ground_state": ["The learned potential PET-MAD, first guess at the structure, which DFT may not use (12 atoms): 15 s on 4 vCPUs (AMD EPYC).", "r²SCAN+rVV10 single point, 3 runs (12 atoms): from 6 s (24 k-points) to 20 s (30 k-points, spin-polarised) on 4 vCPUs (AMD EPYC), summing to 37 s.", "r²SCAN+rVV10 relaxation, 2 runs (12 atoms): 13 s (30 k-points, 8 steps) and 13 s (147 k-points, 2 steps) on 16 vCPUs (AMD EPYC).", "r²SCAN+rVV10 relaxation (12 atoms, 18 k-points, 5 steps): 15 s on 4 vCPUs (AMD EPYC).", "r²SCAN+rVV10 single point with band energies (12 atoms, 30 k-points, bands at 74 k-points): 10 s on 16 vCPUs (AMD EPYC).", "r²SCAN+rVV10 single point with band energies (12 atoms, 30 k-points, bands at 5 k-points): 17 s on 4 vCPUs (Intel Xeon).", "r²SCAN+rVV10+SOC single point with band energies (12 atoms, 24 k-points, bands at 11 k-points): 8 s on 16 vCPUs (AMD EPYC).", "Together these used 17 vCPU-minutes."]}}